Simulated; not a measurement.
{"formula": "Li6NBr3", "space_group": "Ibca", "property": "point defect", "of": {"defect": "N vacancy", "site": ["N", "8b", 0.25, 0.25, 0.25]}, "method": {"name": "HSE06 supercell at one k-point, with the atoms held where r²SCAN left them after a search in PBEsol, and corrected for its size", "program": "VASP 6.6.1, with our DFT code for the band gap and the permittivities, and pydefect 0.10.1 for the correction", "known_error": "Seven anion vacancies' levels were 0.5 eV from measured ones on average."}, "notes": ["Only the nearest neighbours are listed, so longer bonds may be left out.", "The remaining notes are on the crystal's structure and ground state.", "The gap in r²SCAN is typically 20 to 30% too narrow, by our tests."], "caution": "Some of these results are doubtful; see the notes after them.", "values": {"host_band_gap_eV": 3.49, "stable_charges": null, "transition_levels": [{"charges": "+3/+1", "above_valence_band_eV": 1.08, "below_conduction_band_eV": 2.41}, {"charges": "+1/0", "above_valence_band_eV": null, "below_conduction_band_eV": null}]}, "structure": {"cell": {"a": 11.409, "b": 11.508, "c": 22.569}, "sites": [["Li", "16f", 0.0649, 0.1058, 0.0578], ["Li", "16f", 0.1066, 0.1114, 0.4646], ["Li", "16f", 0.1123, 0.0667, 0.9465], ["Li", "16f", 0.1358, 0.142, 0.2191], ["Li", "16f", 0.1462, 0.1792, 0.8067], ["Li", "16f", 0.1839, 0.1442, 0.6934], ["N", "8a", 0, 0, 0], ["N", "8b", 0.25, 0.25, 0.25], ["Br", "8c", 0.4713, 0, 0.25], ["Br", "8d", 0.25, 0.2306, 0], ["Br", "8e", 0, 0.25, 0.1368], ["Br", "8e", 0, 0.25, 0.3857], ["Br", "16f", 0.231, 0.0102, 0.127]], "relaxed_in": "r²SCAN", "starting_structure": "a calculated one from the Materials Project"}, "ground_state": {"method": "r²SCAN", "program": "our DFT code", "energy_above_hull_meV_per_atom": 8, "magnetic_order": "none"}, "notes_on_the_results": {"notes": ["Charges from +3 to +1 were calculated, in a supercell of 80 atoms whose images lie 11.4 Å apart. There, at one mean-value k-point, away from Γ, VASP relaxed eight defect structures with PBEsol, and then, with r²SCAN, the best at each charge that the defect held. A relaxation stops, often at its first step in the second functional, once it is predicted to gain under 4 meV more in the first or 8 meV in the second, and that gain is counted. One that runs out of steps may have up to 50 meV left. The size correction (after Kumagai and Oba) uses a static permittivity of 8.0 to 8.2 by axis. Of two sites it is on the one that is lowest at a charge of +3, by 0.05 eV in PBEsol. Its other charges were started only there, and on another site its levels may differ.", "VASP then ran HSE06 on three of the defect's structures and on the perfect cell, with the atoms held. Those are the states that were stable in r²SCAN or might become so, and the hybrid hasn't tested any other charge. The valence-band top is the perfect cell's highest level, moved by r²SCAN's step from its k-point to the true top, and the gap of 3.5 eV is HSE06's by our DFT code.", "The study in r²SCAN has these doubts. With the Fermi level at the valence-band top, Br on N's site and a distant vacancy of Br together cost 1.4 eV less, so there this vacancy may turn into such a pair. No charge more negative than +1 was calculated. The defect may rearrange again to take more carriers, so which of those are stable isn't known. The hybrid ran only on its structures, so a level beside a charge of 0 isn't settled here either.", "As the Fermi level rises through the gap, the defect's charge seems to go from +3 to +1, then 0. (+3/+1) lies 1.08 eV above the valence-band top and 2.41 eV below the conduction-band bottom. It takes more than one electron at once, but there the charge +2 lies 0.06 eV higher, so near that a negative U isn't shown. (+1/0) is shallow: no supercell had that charge, and a hydrogen-like model with a calculated band mass of 0.4 free-electron masses binds it by roughly 0.082 eV. No negative state was found to be stable in the gap.", "Counting from the valence-band top, the study from r²SCAN's energies, in the same gap, has (+3/+1) at 1.07 eV; (+1/0) shallow, about 0.082 eV from the conduction-band bottom by a hydrogen-like model. Not all of that study's levels are settled.", "At a charge of +3, one Li atom nearby moves 2.3 Å away from the site, and then has 4 Br at 2.44 to 2.89 Å and 1 Li at 2.80 Å, while 3 other Li atoms move 1.6 to 2.3 Å away from the site. At a charge of +1, its 6 nearest Li (at first 1.92 Å away) move about 0.3 Å outwards.", "No run was made at a charge of 0, so a deeper state there isn't ruled out. No run was made at a negative charge, since the search stops where PBEsol shows no level of the defect's own for more electrons, so such a state isn't ruled out. No search was made for a distortion that traps its electron on the host's atoms, and one so light is taken to stay free.", "HSE06 often makes so wide a gap too narrow, by a few tenths of an eV or, in the widest, by over 2 eV, so levels may lie further from one edge or both than is given, and one just inside the true gap may be missed."]}, "run_times": {"this_property": ["Our DFT code, r²SCAN single point (80 atoms, 9 k-points): 12 s on 16 vCPUs (AMD EPYC).", "Our DFT code, HSE06 single point (80 atoms, 4 k-points): 5.3 min on 32 vCPUs (AMD EPYC).", "Our DFT code, r²SCAN single point with band energies (80 atoms, 16 k-points, bands at 4 k-points): 20 s on 16 vCPUs (AMD EPYC).", "Our DFT code, r²SCAN DFPT Γ-point phonons, permittivity and Born charges with their ground state (80 atoms, 16 k-points, further k-points of its own for the field's response): 9.6 min on 16 vCPUs (AMD EPYC).", "pydefect, finite-size charge corrections, 14 runs: 2 to 4 s each on 4 vCPUs (AMD EPYC), summing to 43 s.", "Its runs, timed or not, include those on the perfect crystal, and the semilocal search for the defect's structures."]}}